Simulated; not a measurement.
{"formula": "CuS2O7", "space_group": "P-1", "property": "lattice thermal conductivity", "of": {"temperature_K": 300}, "method": {"name": "the phonons' Boltzmann equation with three-phonon, four-phonon and isotope scattering but none by spins, and wave-like tunnelling between branches, on forces from r²SCAN", "program": "The DFT code, and phono3py 4.13, with our own scripts for the force constants, the four-phonon rates and the isotopes' scattering", "known_error": "In our test of r²SCAN near 300 K on 44 crystals that are bonded in three dimensions, it lay typically 13% above single crystals' measured values and 50% above polycrystals', and one in ten was off by a factor of 2. None of those was a metal or a magnet, or held hydrogen. Our first tests had four-phonon rates from the quartic constants alone. With this record's method, on r²SCAN's or r²SCAN+rVV10's forces from the DFT code, 68 crystals' conductivities near 300 K lay a median of 12% above their measured values, and missed them by a factor of 1.3 on average. Most of those have no molecular ion."}, "notes": ["The crystal is taken as perfectly ordered, and any mixing of its elements on one kind of site, as in a solid solution, would usually lower the conductivity, and greatly if their masses differ widely.", "The conductivity is a mean over directions, for the perfect lattice as it is at 0 K, whether or not that survives to this temperature.", "The force constants were fitted to the forces in 70 randomly displaced supercells, with Born charges found by perturbation theory with PBEsol+U, on the crystal as relaxed in that, with a U of 7 eV on Cu.", "The forces are those of the antiferromagnetic state that was calculated, at 0 K. Heat that the spins carry is left out, and so is their scattering of phonons. That scattering would lower the lattice's part, above all where the spins are disordered. In our test at 300 K, MnF₂, MnO and MnTe, and NiO and Fe₂O₃ with a U, came out at 0.7 to 1.4 times their measured conductivities, but Cr₂O₃ at 3.4 times.", "The strongest bonds set the cubic forces' share, which says little of a loosely held atom.", "The carriers' medians are weighted by the heat that each mode carries, and that of the free path needn't be the product of the other two. These medians follow whichever modes still carry the heat, so more scattering can raise them.", "The carriers' speed along a direction is only its part that way, and the figures that name no direction are of the mean.", "Branches are counted from the lowest at each wavevector.", "The phonons' mesh has 315 wavevectors, and a listed mode's share of the heat is that of all its equivalent wavevectors together. The modes nearest Γ also stand for the longer waves that the mesh misses, so their shares, and those of the lowest frequencies, depend on the mesh.", "Tunnelling between branches is in the conductivity, and is left out of the shares of the heat and of the medians.", "An element's sites are numbered in the order in which the structure lists them.", "The heat capacity and the diffusivity too are the vibrations' alone.", "Wavevectors q are in the reciprocal axes of the conventional cell.", "The remaining notes are on the crystal's structure and ground state.", "r²SCAN can choose the wrong magnetic order, or give one to a crystal that really has none."], "caution": "The crystal's structure or ground state is in some doubt; see the notes after the results.", "values": {"conductivity_W_per_m_K": 1.9, "conductivity_by_axis_W_per_m_K": {"a": 1.8, "b": 2.0, "c": 2.2}, "principal_conductivities_W_per_m_K": [1.1, 1.6, 3.1], "isotopically_pure_conductivity_W_per_m_K": 2.0, "conductivity_in_100_nm_grains_W_per_m_K": 1.6, "conductivity_by_axis_within_one_100_nm_grain_W_per_m_K": {"a": 1.6, "b": 1.6, "c": 1.8}, "frequency_below_which_heat_is_carried_in_100_nm_grains_cm-1": {"50%": 59, "90%": 223}, "percent_of_heat_by_the_lowest_three_branches_in_100_nm_grains": 61, "lattice_thermal_diffusivity_mm2_per_s": 1.0, "isochoric_heat_capacity_MJ_per_m3_K": 1.94, "heat_carriers": {"median_free_path_nm": 13, "median_speed_km_per_s": 2.4, "median_lifetime_ps": 4.8, "percent_of_heat_capacity_that_carries_half_the_heat": 1.1}, "heat_carriers_along_the_best_direction": {"median_speed_km_per_s": 2.1, "median_lifetime_ps": 5.0, "percent_of_heat_capacity_that_carries_half_the_heat": 0.64}, "heat_carriers_along_the_worst_direction": {"median_speed_km_per_s": 1.4, "median_lifetime_ps": 4.0, "percent_of_heat_capacity_that_carries_half_the_heat": 1.0}, "frequency_below_which_heat_is_carried_cm-1": {"50%": 50, "90%": 203}, "percent_of_heat_by_frequency_cm-1": {"0 to 50": 50, "50 to 100": 30, "100 to 150": 7, "150 to 200": 3, "200 to 250": 4, "250 to 300": 1, "300 to 350": 2, "over 350": 4}, "percent_of_heat_by_branch": {"1": 18, "2": 23, "3": 26, "4": 5, "5": 5, "6": 2, "7 to 60": 21}, "modes_that_carry_the_most_heat": [{"branch": 3, "at": "q = (0, 0, 1/5)", "equivalent_wavevectors": 2, "frequency_cm-1": 46, "speed_km_per_s": 6.0, "lifetime_ps": 12, "percent_of_heat": 4.9}, {"branch": 3, "at": "q = (0, 1/7, 0)", "equivalent_wavevectors": 2, "frequency_cm-1": 34, "speed_km_per_s": 4.9, "lifetime_ps": 19, "percent_of_heat": 4.5}, {"branch": 3, "at": "q = (1/9, 0, 0)", "equivalent_wavevectors": 2, "frequency_cm-1": 33, "speed_km_per_s": 4.9, "lifetime_ps": 10, "percent_of_heat": 2.4}, {"branch": 3, "at": "q = (1/9, 1/7, 0)", "equivalent_wavevectors": 2, "frequency_cm-1": 48, "speed_km_per_s": 5.4, "lifetime_ps": 8.3, "percent_of_heat": 2.3}, {"branch": 1, "at": "q = (1/9, 0, 0)", "equivalent_wavevectors": 2, "frequency_cm-1": 18, "speed_km_per_s": 2.6, "lifetime_ps": 31, "percent_of_heat": 2.1}, {"branch": 3, "at": "q = (0, 1/7, 1/5)", "equivalent_wavevectors": 2, "frequency_cm-1": 47, "speed_km_per_s": 4.7, "lifetime_ps": 10, "percent_of_heat": 2.0}, {"branch": 2, "at": "q = (0, 1/7, 0)", "equivalent_wavevectors": 2, "frequency_cm-1": 22, "speed_km_per_s": 3.0, "lifetime_ps": 22, "percent_of_heat": 1.9}, {"branch": 2, "at": "q = (1/9, 0, 1/5)", "equivalent_wavevectors": 2, "frequency_cm-1": 29, "speed_km_per_s": 3.6, "lifetime_ps": 11, "percent_of_heat": 1.3}], "heat_capacity_weighted_anharmonic_linewidth_percent_of_frequency": 2.3, "cubic_forces_at_classical_thermal_displacements_percent_of_harmonic": 13, "four_phonon_percent_of_heat_carrying_phonons_scattering": 11, "tunnelling_percent_of_conductivity": 13}, "structure": {"cell": {"a": 5.047, "b": 6.774, "c": 8.173, "alpha": 88.65, "beta": 89.54, "gamma": 78.04}, "sites": [["Cu", "1a", 0, 0, 0], ["Cu", "1h", 0.5, 0.5, 0.5], ["S", "2i", 0.0448, 0.6339, 0.7415], ["S", "2i", 0.3718, 0.2474, 0.8136], ["O", "2i", 0.0791, 0.2028, 0.1536], ["O", "2i", 0.1444, 0.4676, 0.332], ["O", "2i", 0.1634, 0.1262, 0.8197], ["O", "2i", 0.2229, 0.4736, 0.8715], ["O", "2i", 0.2465, 0.6919, 0.6304], ["O", "2i", 0.4164, 0.8056, 0.0686], ["O", "2i", 0.4533, 0.2697, 0.6438]], "relaxed_in": "r²SCAN", "starting_structure": "a guess, made by putting other elements into another crystal's structure, and relaxing or resizing it with learned potentials"}, "ground_state": {"method": "r²SCAN", "program": "dft", "energy_above_hull_meV_per_atom": 0, "magnetic_order": "antiferromagnetic"}, "notes_on_the_results": {"notes": ["The isotopes' scattering is by Tamura's formula, with each atom's density of modes from our own sum over 16,666 wavevectors, in place of phono3py's widths.", "The four-phonon rates are our own sum of the golden rule. Beside the quartic constants, their amplitude has the cubic ones in second order, which cancel much of the quartic term where stiff bonds swing.", "Resonances, which the three-phonon rates already count, are subtracted from the four-phonon ones, and a rate that then falls below zero is set to zero.", "The direction of the lowest principal value lies 37° from the normal to b and c.", "The conductivity would be 12% higher without four-phonon scattering, and 1% lower in the relaxation-time approximation.", "Our own correction for the longest sound waves, which phono3py's mesh samples poorly, gives 14% of the conductivity.", "The grains' walls are taken to scatter every phonon. The conductivity in grains includes 0.25 W/(m K) of tunnelling, which was calculated again with the walls' scattering added to the modes' widths. The values by axis within one grain include tunnelling.", "Tunnelling isn't calculated again for the mean values without four-phonon scattering and with one isotope of each element, but is held at 0.24 W/(m K).", "By the fitted force constants, the lowest optical mode at Γ is 64 cm⁻¹, with 70% of its kinetic energy on O (18% on O6 and 12% on O1) and 30% on S (19% on S2 and 11% on S1); and the lowest mode of the waves that double the cell, at q = (0, 1/2, 1/2), is 38 cm⁻¹, with 49% of its kinetic energy on O (12% on O7 and 11% on O2), 29% on Cu (18% on Cu2 and 11% on Cu1) and 22% on S (14% on S2). Under 40 cm⁻¹ the fit can be off by tens of cm⁻¹, and can hide a weak instability. A mode can be low because its atoms are heavy, so these shares needn't show which atom is held most loosely.", "A separate calculation of its harmonic spectrum, by frozen waves, found no imaginary mode at its own wavevectors.", "The remaining notes are on the crystal's structure and ground state.", "Without a U, the gap in r²SCAN of a compound with moments on an open d shell can be several times too narrow."]}, "run_times": {"this_property": ["Drawing of randomly displaced supercells: 5 s on 4 vCPUs (AMD EPYC).", "r²SCAN single point, 74 runs (spin-polarised): from 33 s (120 atoms, 4 k-points) to 3.3 min (200 atoms, 2×2×2 k-mesh) on 16 vCPUs (AMD EPYC), summing to 92 min.", "PBEsol+U single point, 3 runs (40 atoms, spin-polarised): from 10 s (20 k-points) to 36 s (84 k-points) on 16 vCPUs (AMD EPYC), summing to 58 s.", "PBEsol+U search for the lowest filling of the orbitals (40 atoms, 6 k-points, spin-polarised, light settings): 34 s on 4 vCPUs (AMD EPYC).", "PBEsol+U relaxation (40 atoms, 20 k-points, spin-polarised, 9 steps): 35 s on 16 vCPUs (AMD EPYC).", "PBEsol+U single point with band energies, 2 runs (40 atoms, 84 k-points, spin-polarised): 36 s (bands at 30 k-points) and 81 s (bands at 103 k-points) on 16 vCPUs (AMD EPYC).", "PBEsol+U DFPT permittivity and Born charges with their ground state (40 atoms, 32 k-points, further k-points of its own for the field's response, spin-polarised): 2.9 min on 16 vCPUs (AMD EPYC).", "phono3py and our own script, phonon Boltzmann transport with three-phonon scattering and randomly sampled four-phonon processes, after a fit of force constants to given forces (20 atoms, 315 three-phonon q-points): 29 min on 16 vCPUs (Intel Xeon).", "Together these used 34 vCPU-hours."]}}